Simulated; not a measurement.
{"formula": "Pd2Bi5", "space_group": "C2/c", "property": "plasma frequency and Fermi velocity", "method": {"name": "r²SCAN+rVV10", "program": "The DFT code and BoltzTraP2 26.3.1", "known_error": "In our tests on 28 metals, its plasma frequencies missed the measured ones by 13% in the median and were mostly too high, most of all in the magnets Fe and FeSn, at 1.7 and 2.6 times the measured."}, "notes": ["The sums over the Fermi surface are at 300 K, without spin–orbit coupling. The plasma frequency is Drude's, unscreened. All electrons are taken to have one mean free path λ, which isn't calculated. Correlations that make electrons heavier are left out."], "caution": "Some of these results are doubtful; see the notes after them.", "values": {"plasma_frequency_eV": 4.02, "rms_fermi_velocity_1e5_m_per_s": 5.88, "resistivity_times_mean_free_path_1e-16_ohm_m2": 19.1, "lowest_plasma_frequency_eV": 3.67, "highest_plasma_frequency_eV": 4.59, "resistivity_times_mean_free_path_along_best_axis_1e-16_ohm_m2": 15.6, "resistivity_times_mean_free_path_along_worst_axis_1e-16_ohm_m2": 22.7}, "structure": {"cell": {"a": 15.358, "b": 7.015, "c": 6.823, "beta": 100.97}, "sites": [["Pd", "8f", 0.1066, 0.2398, 0.0832], ["Bi", "4e", 0, 0.9488, 0.25], ["Bi", "8f", 0.0913, 0.3765, 0.4638], ["Bi", "8f", 0.2134, 0.1004, 0.7923]], "relaxed_in": "r²SCAN+rVV10", "starting_structure": "a calculated one from the Alexandria database"}, "ground_state": {"method": "r²SCAN+rVV10", "program": "dft", "energy_above_hull_meV_per_atom": 77, "magnetic_order": "none"}, "notes_on_the_results": {"notes": ["The plasma frequency is 4.59 eV at 20° from the normal to the bc plane, 3.74 along b and 3.67 at 20° from c, with a root mean square of 4.02. On their own k-mesh, these sums have 0.46 states per eV and atom at the Fermi level.", "The resistivity times λ is 15.6 × 10⁻¹⁶ Ω m² at 8° from [101], 20.7 along b and 22.7 at 23° from c, with a harmonic mean of 19.1.", "A check of the slopes at some points suggests that the interpolation makes the plasma frequency about 3% too low."]}, "run_times": {"this_property": ["r²SCAN+rVV10 single point with band energies, 24 runs (14 atoms, 135 k-points): from 15 s (bands at 65 k-points) to 3.1 min (bands at 1,050 k-points) on 16 vCPUs (Intel Xeon), summing to 41 min.", "BoltzTraP2, band interpolation and Boltzmann transport, 4 runs (14 atoms): from 2 s (6 bands, 65 irreducible k-points) to 10 s (7 bands, 1,257 irreducible k-points) on 4 vCPUs (AMD EPYC), summing to 22 s.", "BoltzTraP2, band interpolation and Boltzmann transport, 2 runs (14 atoms, 7 bands): 26 s (3,426 irreducible k-points) and 5.0 min (10,498 irreducible k-points) on 32 vCPUs (AMD EPYC).", "Together these used 14 vCPU-hours."]}}